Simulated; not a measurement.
{"property": "hyperfine couplings of a paramagnetic defect, as ESR and ENDOR would see them", "host": "monoclinic HfO₂", "formula": "HfO2", "defect": "As on a site of O", "symbol": "As_O", "charge": 2, "spin_S": "1/2", "lies_on": "site 2 of O's 2 kinds (3 Hf at a mean 2.08 Å in the crystal)", "method": "Every coupling is calculated by DFT, and not measured, in the plane-wave PAW program VASP 6.6.1 (a patched build), with the tensors as in Szász, Hornos, Marsman and Gali (Phys. Rev. B 88, 075202). Each is under its method's name: the screened hybrid HSE06; DD-PBE0, an unscreened hybrid with a share of 1/ε∞ = 0.22 of exact exchange (with ε∞ from r²SCAN in our DFT code); the meta-GGA r²SCAN; or the GGA PBEsol. With less exact exchange a trapped carrier tends to spread further. The cell has 144 sites, on r²SCAN's lattice from our DFT code, with the Γ point alone, a cutoff of 400 eV and the PAW files As_GW, Hf_sv and O. The starting structure and the spin came from an earlier search over sites, shapes and spins, in r²SCAN and HSE06 in our DFT code. HSE06 relaxed it at that spin, aiming at forces under 0.05 eV/Å. Each method was then made self-consistent at that one structure and spin, from HSE06's orbitals. The contact term includes VASP's perturbative term for the core's polarisation at O, which VASP finds with a GGA's potential in every method. It leaves out the frozen core's polarisation at As and Hf. No quadrupole coupling is given for Hf, as the field gradient there depends too much on the PAW file or on spin–orbit coupling. The calculation is scalar-relativistic, with no spin–orbit coupling, and so has no g shift and no orbital term. It has no vibrations either. Nuclear spins, moments and abundances are from EasySpin's table, after Stone (IAEA INDC(NDS)-0658 and 0650).", "lab_check": "For nuclei other than transition-metal guests' own, the method passed its check against 73 measured couplings of 45 centres: HSE06's median error in a coupling's size was 7%, with 65 within 30%. DD-PBE0's was 7%, r²SCAN's 10% and PBEsol's 19%. HSE06's median error in 16 measured quadrupole couplings' sizes was 8%, and 58 of 71 centres had the point group of their source's model. Signs weren't checked, and many of the measured values were read from abstracts or from others' tables. Another 8 measured centres have no finished calculation.", "known_error": "In tests in HSE06 on a few centres, the largest coupling of the atom with the most spin changed by up to 7% in a cell twice as large (5 centres, in SiC, AlN, Si₃N₄ and HfO₂), by up to 3% with a higher cutoff and finer grids (9 centres), and by under 1% when relaxed further (10). In the first two of those tests, weaker couplings changed by up to 11% and 6%. All of those were at the Γ point. For five more centres in smaller cells of InGaZnO₄, In₂O₃ and ZnO, three of them at a mean-value point, the higher cutoff and finer grids changed none by over 4%. In narrower gaps the spin reaches further, and the errors are larger: for Se⁺ in Si, in PBEsol, 512 sites on a mesh changed the nearest Si's coupling by about 20%, and a weaker one by over a factor of two. Each PAW file was tested on a few small radicals or free ions, against all-electron X2C in PySCF in the same functional, with the coupling's operator by our own code. Each isotope below has VASP's error in a for the worst test with s-like spin, and for the worst with pure p or d spin, whose a comes from polarisation alone, where there was such a test. Those errors are percentages of the all-electron HSE06 value, and a positive one lies on the side away from zero. With p or d spin, much of r²SCAN's and PBEsol's difference from HSE06 in a is this error in the core's treatment, so b and the atoms' spins compare the functionals more fairly. The field gradients weren't tested in that way. Quadrupole couplings of B, Zn, Ga, Ge and In may be somewhat off. Searching 47 defects again, with three times the random moves, found a state that was over 0.1 eV lower at 5 of their 154 stable charges (3%), all in oxides.", "definitions": "Couplings are for H = S·A·I, with the state's whole spin S, and include the sign of the isotope's magnetic moment. The isotropic part a is the contact term. The axial part b is half of the dipolar principal value of largest size, so an axial tensor has a + 2b along its axis and a − b across it. At g = 2, 28.0 MHz splits a line by 1 mT. Vzz is the electric field gradient's principal value of largest size, and η is |Vxx − Vyy|/|Vzz|. In the methods other than HSE06, b and Vzz are from the principal values whose axes lie nearest to HSE06's. An atom's spin is the net spin, in electrons, of all the space that is nearer to it than to any other atom, so a vacancy's is shared among its neighbours. The parts by angular momentum are those within its PAW sphere, which misses much of a diffuse orbital and can take in some of a neighbour's. Places are in Å from the defect's middle. They and the axes are in the Cartesian frame of the primitive cell below. A small v is a vacancy.", "notes": ["In the search this charge was never the lowest, at any Fermi level in the gap, so it would be seen only out of equilibrium, as after light or irradiation."], "structure_in_HSE06": {"in_words": "One As lies between the sites, with 2 O at 1.91 to 2.25 Å and 3 Hf at 2.56 to 2.83 Å. A 3-fold site of O is empty, 1.52 Å from the As.", "atoms_as_element_x_y_z_spin": ["As 0.35 -0.64 -0.20 0.52", "O 0.08 -1.94 1.18 0.06", "O 0.10 -0.14 -2.38 0.06", "Hf 1.55 1.83 0.48 0.10", "Hf -1.19 1.39 -1.79 0.00", "Hf -1.87 -0.96 1.03 0.05", "O -2.59 0.22 -0.65 0.02", "O 0.58 2.33 -1.31 0.01", "O 2.65 0.27 -0.79 0.03", "Hf 1.89 -1.31 -2.17 0.00", "O -0.79 -0.12 2.65 0.01", "O 0.70 -2.95 -1.52 0.04", "O 0.18 3.12 1.22 0.00", "O 2.02 0.26 1.84 0.05", "O -2.15 2.83 -0.51 0.00"]}, "spin_on_all_atoms_by_element": {"HSE06": {"As": 0.52, "Hf": 0.15, "O": 0.33}, "DD-PBE0": {"As": 0.51, "Hf": 0.16, "O": 0.33}, "r²SCAN": {"As": 0.5, "Hf": 0.16, "O": 0.34}, "PBEsol": {"As": 0.47, "Hf": 0.17, "O": 0.36}}, "isotopes": {"⁷⁵As": {"I": "3/2", "γ/2π_MHz/T": 7.315, "Q_barn": 0.314, "natural_abundance_percent": 100.0, "tests_on_radicals": {"with s-like spin": {"all_electron_a_in_HSE06_MHz": 1127, "VASP's_error_percent": {"HSE06": 2, "r²SCAN": -3, "PBEsol": 3}}, "with pure p spin": {"all_electron_a_in_HSE06_MHz": -25.0, "VASP's_error_percent": {"HSE06": 43, "r²SCAN": 218, "PBEsol": -30}}, "VASP's_error_in_b_in_HSE06_percent": 1}}, "¹⁷⁷Hf": {"I": "7/2", "γ/2π_MHz/T": 1.728, "Q_barn": 3.37, "natural_abundance_percent": 18.6, "tests_on_radicals": {"with pure d spin": "none", "with s-like spin": {"all_electron_a_in_HSE06_MHz": 511, "VASP's_error_percent": {"HSE06": 10, "r²SCAN": 10, "PBEsol": 12}}, "VASP's_error_in_b_in_HSE06_percent": -7}}, "¹⁷O": {"I": "5/2", "γ/2π_MHz/T": -5.774, "Q_barn": -0.0256, "natural_abundance_percent": 0.038, "tests_on_radicals": {"with s-like spin": {"all_electron_a_in_HSE06_MHz": -275, "VASP's_error_percent": {"HSE06": 3, "r²SCAN": 15, "PBEsol": 6}}, "with pure p spin": {"all_electron_a_in_HSE06_MHz": -58.8, "VASP's_error_percent": {"HSE06": 5, "r²SCAN": 69, "PBEsol": 19}}, "VASP's_error_in_b_in_HSE06_percent": 2}}}, "about_the_shells": "No symmetry was imposed on the runs. The approximate point group has those of the crystal's operations that keep the nearby atoms within 0.07 Å (0.2 Å in a flexible network, if its bonds match), and the main spins and their couplings within 15%, in HSE06 or on a mesh if one was run. Spins and tensors are averaged over it, since the supercell and its k-point often have less symmetry than the defect. Where they split like nuclei by more than that, the group found is too low. A shell is the nuclei of one element that lie about as far from the defect's middle and whose principal values match within about 5% of the largest, by symmetry or by chance. Its values are their mean, and its place, neighbours and axis are those of one of them. Only the defect's own atoms, those with the most spin and the most strongly coupled are given, and none that lies nearly as close to the defect's image in the next cell. The values are for one frozen structure, whose spin can be gathered on fewer atoms than ESR finds. A real centre that hops or tunnels between like distortions shows their average, and one on another of the host's sites may differ.", "approximate_point_group": "C1", "shells": [{"nucleus": "⁷⁵As", "count": 1, "role": "the defect's own and the one with the most spin in HSE06", "place_Å": "0.35 -0.64 -0.20", "neighbours": "1 O at 1.91 Å and 3 Hf at 2.56 to 2.83 Å", "spin_on_each_atom": {"HSE06": 0.518, "DD-PBE0": 0.513, "r²SCAN": 0.501, "PBEsol": 0.468}, "spin_in_its_sphere_in_HSE06": {"s": 0.013, "p": 0.295, "d": 0.01}, "isotropic_a_MHz": {"HSE06": 188, "DD-PBE0": 174, "r²SCAN": 190, "PBEsol": 199}, "axial_b_MHz": {"HSE06": 213, "DD-PBE0": 211, "r²SCAN": 210, "PBEsol": 190}, "principal_values_in_HSE06_MHz": [614, -32.0, -18.3], "axis_of_b_in_HSE06": "0.63 0.63 0.45", "quadrupole_coupling_eQVzz/h_MHz": {"HSE06": -377, "DD-PBE0": -374, "r²SCAN": -365, "PBEsol": -339}, "η_in_HSE06": 0.81}, {"nucleus": "¹⁷⁷Hf", "count": 1, "place_Å": "1.55 1.83 0.48", "from_the_nearest_atom_with_the_most_spin_Å": 2.83, "neighbours": "6 O at 2.02 to 2.29 Å and 1 As at 2.83 Å", "spin_on_each_atom": {"HSE06": 0.096, "DD-PBE0": 0.096, "r²SCAN": 0.096, "PBEsol": 0.096}, "spin_in_its_sphere_in_HSE06": {"s": 0.002, "p": 0.005, "d": 0.05}, "isotropic_a_MHz": {"HSE06": 62.6, "DD-PBE0": 62.6, "r²SCAN": 61.8, "PBEsol": 59.9}, "axial_b_MHz": {"HSE06": 9.47, "DD-PBE0": 9.58, "r²SCAN": 9.3, "PBEsol": 9.43}, "principal_values_in_HSE06_MHz": [81.6, 53.9, 52.4], "axis_of_b_in_HSE06": "0.68 0.71 0.17"}, {"nucleus": "¹⁷O", "count": 1, "place_Å": "0.08 -1.94 1.18", "from_the_nearest_atom_with_the_most_spin_Å": 1.91, "neighbours": "1 As at 1.91 Å and 3 Hf at 2.19 to 2.21 Å", "spin_on_each_atom": {"HSE06": 0.061, "DD-PBE0": 0.061, "r²SCAN": 0.064, "PBEsol": 0.062}, "spin_in_its_sphere_in_HSE06": {"s": 0.003, "p": 0.043}, "isotropic_a_MHz": {"HSE06": -21.8, "DD-PBE0": -21.4, "r²SCAN": -26.8, "PBEsol": -18.9}, "core's_part_of_a_in_HSE06_MHz": 7.29, "axial_b_MHz": {"HSE06": -10.5, "DD-PBE0": -10.5, "r²SCAN": -10.7, "PBEsol": -9.62}, "principal_values_in_HSE06_MHz": [-42.8, -12.4, -10.1], "axis_of_b_in_HSE06": "0.33 -0.19 0.92", "quadrupole_coupling_eQVzz/h_MHz": {"HSE06": -4.43, "DD-PBE0": -4.41, "r²SCAN": -4.52, "PBEsol": -4.13}, "η_in_HSE06": 0.21}, {"nucleus": "¹⁷O", "count": 1, "place_Å": "0.10 -0.14 -2.38", "from_the_nearest_atom_with_the_most_spin_Å": 2.25, "neighbours": "3 Hf at 2.09 to 2.21 Å and 1 As at 2.25 Å", "spin_on_each_atom": {"HSE06": 0.057, "DD-PBE0": 0.058, "r²SCAN": 0.058, "PBEsol": 0.059}, "spin_in_its_sphere_in_HSE06": {"s": 0.003, "p": 0.043}, "isotropic_a_MHz": {"HSE06": -21.2, "DD-PBE0": -20.8, "r²SCAN": -23.9, "PBEsol": -17.3}, "core's_part_of_a_in_HSE06_MHz": 7.17, "axial_b_MHz": {"HSE06": -9.2, "DD-PBE0": -9.19, "r²SCAN": -9.44, "PBEsol": -8.66}, "principal_values_in_HSE06_MHz": [-39.6, -12.4, -11.7], "axis_of_b_in_HSE06": "-0.34 -0.58 0.74", "quadrupole_coupling_eQVzz/h_MHz": {"HSE06": 2.33, "DD-PBE0": 2.29, "r²SCAN": 2.2, "PBEsol": 2.1}, "η_in_HSE06": 0.85}, {"nucleus": "¹⁷O", "count": 1, "place_Å": "2.02 0.26 1.84", "from_the_nearest_atom_with_the_most_spin_Å": 2.79, "neighbours": "4 Hf at 2.13 to 2.28 Å", "spin_on_each_atom": {"HSE06": 0.046, "DD-PBE0": 0.046, "r²SCAN": 0.047, "PBEsol": 0.048}, "spin_in_its_sphere_in_HSE06": {"s": 0.002, "p": 0.029}, "isotropic_a_MHz": {"HSE06": -19.7, "DD-PBE0": -19.3, "r²SCAN": -22.1, "PBEsol": -16.0}, "core's_part_of_a_in_HSE06_MHz": 4.84, "axial_b_MHz": {"HSE06": -6.24, "DD-PBE0": -6.26, "r²SCAN": -6.45, "PBEsol": -6.27}, "principal_values_in_HSE06_MHz": [-32.2, -13.6, -13.4], "axis_of_b_in_HSE06": "0.69 0.42 0.58", "quadrupole_coupling_eQVzz/h_MHz": {"HSE06": 0.67, "DD-PBE0": 0.67, "r²SCAN": 0.63, "PBEsol": 0.69}, "η_in_HSE06": 0.66}, {"nucleus": "¹⁷O", "count": 1, "place_Å": "0.70 -2.95 -1.52", "from_the_nearest_atom_with_the_most_spin_Å": 2.67, "neighbours": "3 Hf at 2.03 to 2.14 Å", "spin_on_each_atom": {"HSE06": 0.041, "DD-PBE0": 0.041, "r²SCAN": 0.043, "PBEsol": 0.043}, "spin_in_its_sphere_in_HSE06": {"s": 0.002, "p": 0.031}, "isotropic_a_MHz": {"HSE06": -15.0, "DD-PBE0": -14.6, "r²SCAN": -16.7, "PBEsol": -11.4}, "core's_part_of_a_in_HSE06_MHz": 5.12, "axial_b_MHz": {"HSE06": -6.41, "DD-PBE0": -6.4, "r²SCAN": -6.75, "PBEsol": -6.25}, "principal_values_in_HSE06_MHz": [-27.8, -8.7, -8.54], "axis_of_b_in_HSE06": "-0.32 0.82 0.47", "quadrupole_coupling_eQVzz/h_MHz": {"HSE06": -0.87, "DD-PBE0": -0.84, "r²SCAN": -0.74, "PBEsol": -0.69}, "η_in_HSE06": 0.58}, {"nucleus": "¹⁷⁷Hf", "count": 1, "place_Å": "-1.87 -0.96 1.03", "from_the_nearest_atom_with_the_most_spin_Å": 2.56, "neighbours": "6 O at 2.04 to 2.19 Å and 1 As at 2.56 Å", "spin_on_each_atom": {"HSE06": 0.052, "DD-PBE0": 0.052, "r²SCAN": 0.052, "PBEsol": 0.055}, "spin_in_its_sphere_in_HSE06": {"s": 0.001, "p": 0.002, "d": 0.036}, "isotropic_a_MHz": {"HSE06": 17.6, "DD-PBE0": 17.7, "r²SCAN": 15.5, "PBEsol": 14.9}, "axial_b_MHz": {"HSE06": 5.06, "DD-PBE0": 5.11, "r²SCAN": 4.97, "PBEsol": 4.95}, "principal_values_in_HSE06_MHz": [27.7, 13.2, 11.8], "axis_of_b_in_HSE06": "-0.62 -0.16 0.77"}, {"nucleus": "¹⁷O", "count": 1, "place_Å": "2.65 0.27 -0.79", "from_the_nearest_atom_with_the_most_spin_Å": 2.54, "neighbours": "4 Hf at 2.05 to 2.29 Å", "spin_on_each_atom": {"HSE06": 0.029, "DD-PBE0": 0.029, "r²SCAN": 0.03, "PBEsol": 0.032}, "spin_in_its_sphere_in_HSE06": {"s": 0.002, "p": 0.019}, "isotropic_a_MHz": {"HSE06": -15.2, "DD-PBE0": -15.1, "r²SCAN": -16.6, "PBEsol": -13.5}, "core's_part_of_a_in_HSE06_MHz": 3.02, "axial_b_MHz": {"HSE06": -4.11, "DD-PBE0": -4.16, "r²SCAN": -4.44, "PBEsol": -4.42}, "principal_values_in_HSE06_MHz": [-23.5, -11.2, -11.0], "axis_of_b_in_HSE06": "0.94 0.22 -0.28", "quadrupole_coupling_eQVzz/h_MHz": {"HSE06": -1.44, "DD-PBE0": -1.43, "r²SCAN": -1.4, "PBEsol": -1.34}, "η_in_HSE06": 0.6}], "agreement_between_methods": {"about": "Each is against HSE06. The overlap is 1 − Σ|s − s′|/Σ(|s| + |s′|) over all atoms, and is 1 where their spins are the same. The counts and the mean are over the shells above that have a principal value of 5 MHz or more in HSE06, and the mean is of the changes' sizes, in the principal value whose axis lies nearest to that of HSE06's largest. DD-PBE0 has nearly HSE06's share of exact exchange in this host, so their agreement is little test.", "DD-PBE0": {"overlap_of_the_atoms'_spins": 0.99, "shells_with_the_same_sign_of_a": "8 of 8", "same_strongest_shell": true, "mean_change_in_the_largest_principal_value_percent": 1}, "r²SCAN": {"overlap_of_the_atoms'_spins": 0.98, "shells_with_the_same_sign_of_a": "8 of 8", "same_strongest_shell": true, "mean_change_in_the_largest_principal_value_percent": 7}, "PBEsol": {"overlap_of_the_atoms'_spins": 0.95, "shells_with_the_same_sign_of_a": "8 of 8", "same_strongest_shell": true, "mean_change_in_the_largest_principal_value_percent": 9}}, "host_crystal": {"space_group": "P2_1/c", "primitive_cell_Å": ["5.1136 0.0000 -0.0068", "0.0000 5.1816 0.0000", "-0.8647 0.0000 5.2237"], "supercell_matrix": [[-1, 2, -1], [1, 2, 1], [2, -1, -1]], "nearest_image_Å": 12.4}, "run_times": ["a rough start in PBEsol or PBEsol+U, an HSE06 relaxation, and the couplings in HSE06 and then in the three other methods, in VASP (144 atoms): 6,524 s on 16 vCPUs (AMD EPYC)."]}